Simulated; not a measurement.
{"formula": "Ga2BiSb", "space_group": "I-42d", "property": "electron–phonon coupling and superconductivity", "method": {"name": "An attempt at harmonic phonons and their coupling to the electrons by linear response in r²SCAN, without spin–orbit coupling", "program": "dft", "known_error": "In our tests, several metals that have been made had an imaginary phonon in PBEsol, and of the 48 that didn't, three had one in r²SCAN."}, "notes": ["The second relaxation and the linear response have no dispersion forces."], "caution": "The crystal's structure or ground state is in some doubt; see the notes after the results.", "structure": {"cell": {"a": 6.214, "c": 12.401}, "sites": [["Ga", "8d", 0.2604, 0.25, 0.125], ["Bi", "4a", 0, 0, 0], ["Sb", "4b", 0, 0, 0.5]], "relaxed_in": "r²SCAN+rVV10", "starting_structure": "a calculated one from the Alexandria database"}, "values": {"electron_phonon_coupling_lambda": null, "superconducting_temperature_K": null}, "ground_state": {"method": "r²SCAN+rVV10", "program": "dft", "energy_above_hull_meV_per_atom": 6, "magnetic_order": "none"}, "notes_on_the_results": {"notes": ["No value is given. Its phonons are real at the calculated wavevectors but come out imaginary between them, as they do in a crystal that is nearly unstable, or on a mesh that is too coarse. One such is 1.4i meV, at q = (0.08, 0, 0) in the reciprocal axes of the cell that is given, which may be a real instability or the interpolation's fault. There were 2 runs, in which the phonons' mesh, the k-points and the Fermi surface's mesh stood for supercells of the following widths. At 12, 37 and 100 Å, some phonons came out imaginary between the calculated wavevectors. At 18, 35 and 106 Å, the run couldn't be completed. For the linear response, the crystal was first relaxed again in r²SCAN, where its volume is 1.5% larger. Spin–orbit coupling is left out, which may matter with Bi.", "The remaining notes are on the crystal's structure and ground state.", "The ground state's bands, in r²SCAN+rVV10, touch or overlap only slightly, and that functional can close a real gap."]}, "run_times": {"this_property": ["r²SCAN single point, 2 runs (8 atoms): 7 s (36 k-points) and 14 s (392 k-points) on 4 vCPUs.", "r²SCAN relaxation (8 atoms, 144 k-points, 5 steps): 12 s on 4 vCPUs (Intel Xeon 6975P-C).", "r²SCAN DFPT electron–phonon coupling with its ground state, Boltzmann resistivity and Eliashberg equations, stopped early after an imaginary phonon (8 atoms, 243 k-points, 9-point q-mesh): 43 min on 60 vCPUs (Intel Xeon).", "r²SCAN DFPT electron–phonon coupling with its ground state, Boltzmann resistivity and Eliashberg equations, stopped by an error (8 atoms, 128 k-points, 16-point q-mesh): 93 min on 60 vCPUs (Intel Xeon).", "Together these used 135 vCPU-hours."]}}